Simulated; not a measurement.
{"formula": "Nb12RuAl3", "space_group": "Pmmm", "property": "relaxed structure and formation energy", "method": {"name": "r²SCAN", "program": "dft", "known_error": "On alloys and other crystals with few anions or none in our tests, it missed measured formation enthalpies by 0.05 eV per atom and volumes by 1.5% on average. Its competing phases and elements may have used any of our builds. Put on one zero, their energies agreed within 0.13 meV per atom in nine of ten, but about one magnetic run in fifty ended in another state."}, "notes": ["A learned potential took the relaxation's first steps, and DFT finished it. No distortion of lower symmetry was looked for, except any that an order of spins or orbitals brings, so the crystal may be unstable against one.", "The hull is built from a list of measured and predicted phases of these elements, in the same method. Most of those were relaxed by a learned potential and then loosely by DFT, which in a few left the potential's cell as it was.", "In our tests the cohesive energies of 22 transition metals missed by 0.4 eV per atom on average, and a compound carries its elements' errors in proportion.", "The states at the Fermi level are averaged over about 0.1 eV.", "A label such as Nb1 counts that element's sites, in the structure's order.", "The formation energy is relative to bcc Nb, hcp Ru and fcc Al.", "Our list of phases has no other structure of this formula, so none was compared."], "values": {"formation_energy_eV_per_atom": -0.254, "energy_above_hull_meV_per_atom": 13, "cohesive_energy_eV_per_atom": 6.14, "band_gap_eV": 0.0, "states_at_fermi_level_per_eV_per_atom": 0.91, "unenhanced_sommerfeld_coefficient_mJ_per_K2_per_mol_of_atoms": 2.14, "density_g_per_cm3": 7.79, "volume_Å3_per_atom": 17.28, "magnetic_order": "none", "dimensions_of_bonding": 3, "is_polar": false, "nearest_neighbours_Å": {"Nb–Nb": 2.47, "Nb–Ru": 2.85, "Nb–Al": 2.87}, "neighbours": {"Nb1 and Nb3": "10 Nb (2 at 2.47 to 2.63 and 8 at 3.14 to 3.17 Å), 2 Ru at 2.86 to 2.88 Å and 2 Al at 2.92 to 2.93 Å", "Nb2 and Nb4": "10 Nb (2 at 2.56 to 2.67 and 8 at 3.15 to 3.21 Å) and 4 Al at 2.87 to 2.91 Å", "Nb5": "10 Nb (2 at 2.55 to 2.63 and 8 at 3.14 to 3.21 Å), 1 Ru at 2.85 Å and 3 Al (2 at 2.90 and 1 at 2.91 Å)", "Ru": "12 Nb (4 at 2.85, 4 at 2.86 and 4 at 2.88 Å) [icosahedron]", "Al1 and Al2": "12 Nb at 2.87 to 2.93 Å [icosahedron]"}, "lowest_mixture_of_other_formulas": [{"formula": "Nb2Al", "space_group": "P4_2/mnm", "share_of_atoms": 0.54, "formation_energy_eV_per_atom": -0.349, "structure_is_from": "the Materials Project"}, {"formula": "Nb8Ru", "space_group": "I4/mmm", "share_of_atoms": 0.43, "formation_energy_eV_per_atom": -0.13, "structure_is_from": "OQMD"}, {"formula": "Ru2NbAl", "space_group": "Fm-3m", "share_of_atoms": 0.029, "formation_energy_eV_per_atom": -0.749, "structure_is_from": "the Materials Project"}], "energy_above_that_mixture_meV_per_atom": 13}, "structure": {"cell": {"a": 5.174, "b": 5.162, "c": 10.354}, "sites": [["Nb", "2m", 0, 0.2544, 0], ["Nb", "2n", 0, 0.2477, 0.5], ["Nb", "2s", 0.5, 0, 0.1194], ["Nb", "2s", 0.5, 0, 0.3711], ["Nb", "4x", 0.254, 0.5, 0.2468], ["Ru", "1f", 0.5, 0.5, 0], ["Al", "1h", 0.5, 0.5, 0.5], ["Al", "2q", 0, 0, 0.252]], "relaxed_in": "r²SCAN", "before_relaxation": {"source": "a calculated one from the Alexandria database", "space_group": "Pmmm", "cell": {"a": 5.202, "b": 5.203, "c": 10.371}, "sites": [["Nb", "2m", 0, 0.2533, 0], ["Nb", "2n", 0, 0.2483, 0.5], ["Nb", "2s", 0.5, 0, 0.1212], ["Nb", "2s", 0.5, 0, 0.3721], ["Nb", "4x", 0.2519, 0.5, 0.2469], ["Ru", "1f", 0.5, 0.5, 0], ["Al", "1h", 0.5, 0.5, 0.5], ["Al", "2q", 0, 0, 0.2525]]}}, "notes_on_the_results": {"notes": ["No lower state came from starting with parallel or opposed spins."]}, "run_times": {"relaxation_and_ground_state": ["The learned potential PET-MAD, first guess at the structure, which DFT may not use (16 atoms): 11 s on 4 vCPUs (AMD EPYC).", "r²SCAN single point, 3 runs (16 atoms): from 26 s (128 k-points, light settings) to 29 s (48 k-points, spin-polarised) on 4 vCPUs (Intel Xeon), summing to 82 s.", "r²SCAN single point, 18 runs: from 8 s (16 atoms, 144 k-points, spin-polarised, light settings) to 51 s (32 atoms, 64 k-points, spin-polarised, light settings) on 16 vCPUs, summing to 5.5 min.", "r²SCAN relaxation (16 atoms, 144 k-points, 5 steps): 18 s on 16 vCPUs (Intel Xeon).", "r²SCAN single point with band energies (16 atoms, 180 k-points, bands at 170 k-points): 15 s on 16 vCPUs (Intel Xeon).", "Together these used 1.7 vCPU-hours."]}}